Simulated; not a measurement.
{"formula": "Hf3Zr4", "space_group": "P6_3/m", "property": "Bader charges", "method": {"name": "r²SCAN, with Bader's analysis of the density", "program": "our DFT code", "known_error": "In our tests on over 100 crystals, our DFT code's and VASP's mean charges of an element differed by 0.01 e in the median, and by about 0.3 e at most, in perchlorates, where our DFT code's match a calculation with all the electrons."}, "notes": ["Sites are numbered by element in the order of the structure's list, and are given only where an element's atoms differ by 0.05 e or more.", "A Bader charge is not an oxidation state: in a salt it's usually smaller, and in an alloy it also counts how the atoms share the space.", "Our own script averages the atoms' charges, and gives any maximum of the density on a bond between two like atoms of a non-metal or metalloid to those atoms.", "Electrons between the atoms, as in an electride, count as an atom's unless the density has a maximum there.", "The values leave out spin–orbit coupling."], "structure": {"cell": {"a": 8.538, "c": 5.106}, "sites": [["Hf", "6h", 0.0456, 0.2343, 0.25], ["Zr", "2c", "1/3", "2/3", 0.25], ["Zr", "6h", 0.4715, 0.3781, 0.25]], "relaxed_in": "r²SCAN", "starting_structure": "a calculated one from the Open Quantum Materials Database"}, "values": {"mean_charges_e": {"Hf": -0.29, "Zr": 0.22}, "charges_of_unlike_sites_e": {"Zr1": 0.14, "Zr2": 0.25}, "mean_basin_volumes_Å3": {"Hf": 24.5, "Zr": 21.9}, "electrons_outside_the_atoms_per_formula_unit": 0.03}, "ground_state": {"method": "r²SCAN", "program": "our DFT code", "energy_above_hull_meV_per_atom": 35, "magnetic_order": "none"}, "notes_on_the_results": {"notes": ["The density has maxima away from the nuclei, whose 0.03 electrons per formula unit belong to no atom."]}, "run_times": {"this_property": ["Our DFT code, r²SCAN single point with Bader charges (14 atoms, 360 k-points): 35 s on 16 vCPUs (AMD EPYC)."]}}